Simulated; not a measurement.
{"formula": "Cs3TlTe2O8", "space_group": "P-3m1", "property": "electric field gradients and quadrupole couplings", "method": {"name": "r²SCAN", "program": "dft", "known_error": "In our tests on 74 crystals, 83 quadrupole couplings of various elements lay typically 10% from the measured ones, and within 25% four times in five, though small ones can be far off."}, "notes": ["The gradients are for atoms at rest. Vzz is the tensor's principal value of largest size. A coupling is the size of eQVzz/h, for the isotope's tabulated quadrupole moment Q (Stone, IAEA, INDC(NDS)-0833, 2021). A site's number counts its element's sites in the structure's order.", "Spin–orbit coupling is left out, which can move the gradients at and beside Tl and Te. In our tests it moved some heavy elements' by next to nothing, and Bi's in Bi₂Se₃ by over half.", "We haven't compared a gradient at Tl with measurement, so the known error doesn't cover it.", "The remaining notes are on the crystal's structure and ground state.", "The gap in r²SCAN is typically 20 to 30% too narrow, by our tests."], "structure": {"cell": {"a": 6.598, "c": 8.475}, "sites": [["Cs", "1a", 0, 0, 0], ["Cs", "2d", "1/3", "2/3", 0.3393], ["Tl", "1b", 0, 0, 0.5], ["Te", "2d", "1/3", "2/3", 0.7898], ["O", "2d", "1/3", "2/3", 1.0037], ["O", "6i", 0.1844, 0.8156, 0.7097]], "relaxed_in": "r²SCAN", "starting_structure": "a calculated one from the Alexandria database"}, "values": {"sites": {"Cs1": {"Vzz_1e21_V_per_m2": -6.78, "asymmetry": 0.0, "isotope": "133Cs", "quadrupole_coupling_size_MHz": 0.563, "highest_NQR_line_MHz": 0.121}, "Cs2": {"Vzz_1e21_V_per_m2": -0.24, "asymmetry": 0.0, "isotope": "133Cs", "quadrupole_coupling_size_MHz": 0.02, "highest_NQR_line_MHz": 0.004}, "Tl": {"Vzz_1e21_V_per_m2": -2.65, "asymmetry": 0.0}, "Te": {"Vzz_1e21_V_per_m2": -3.97, "asymmetry": 0.0}, "O1": {"Vzz_1e21_V_per_m2": 15.3, "asymmetry": 0.0, "Vzz_axis": "along c (towards a neighbouring Te)", "isotope": "17O", "quadrupole_coupling_size_MHz": 9.45, "highest_NQR_line_MHz": 2.84}, "O2": {"Vzz_1e21_V_per_m2": 14.7, "asymmetry": 0.0, "Vzz_axis": "towards a neighbouring Te", "isotope": "17O", "quadrupole_coupling_size_MHz": 9.09, "highest_NQR_line_MHz": 2.73}}}, "ground_state": {"method": "r²SCAN", "program": "dft", "energy_above_hull_meV_per_atom": 23, "magnetic_order": "none"}, "notes_on_the_results": {"notes": ["By Löwdin's projections, O1's p orbital along the axis of Vzz holds 1.39 electrons, and the two across it 1.80 each on average; O2's p orbital along the axis of Vzz holds 1.41 electrons, and the two across it 1.79 each on average. These counts move charge from anions to cations, so they compare only between sites with like neighbours, and to about 0.03 electron. In our tests such counts followed large changes of a gradient, but not always those of about 10%."]}, "run_times": {"this_property": ["r²SCAN single point with electric field gradients (14 atoms, 144 k-points): 25 s on 4 vCPUs (Intel Xeon).", "r²SCAN single point (14 atoms, 144 k-points): 14 s on 4 vCPUs (Intel Xeon).", "Together these used 2.6 vCPU-minutes."]}}